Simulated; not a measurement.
{"formula": "La3YSb2", "space_group": "Immm", "property": "orbital make-up of the electronic states", "method": {"name": "r²SCAN+rVV10, with Löwdin's projections of the states", "program": "our DFT code", "known_error": "In our tests on 61 crystals, our DFT code and VASP agreed within 0.05 eV on a centre and 1 point on a share nine times in ten, but another choice of orbitals often changes a share by 10 to 60% of itself, and typically moves a centre by 0.1 eV, or by 0.3 for an early metal's d and 0.7 for a metal's p."}, "notes": ["Our DFT code projects the states on free atoms' orbitals, made orthogonal by Löwdin's method, and our own script averages over energy, so counts and shares are approximate.", "A shell's centre is the mean energy of the middle 80% of its filled states, over all its element's atoms, and its marks are the means around their 10% and 90% points. Its count includes its share of the bonds, so a formally empty shell has one too.", "Energies are from the Fermi level, and states are counted down to −12 eV, or −17 for La 5d, Y 4d, Sb 5s and Sb 5p. A shell may have gaps between its marks, so its centre is a mean and needn't be a level. Weight in a distant band can pull a mark far out, and the centre too.", "Densities of states are of both spins, and are converged to about 5%, except beside narrow peaks and in dips. Those at the Fermi level are averaged over about 0.1 eV, so beside a steep edge they take in its tail.", "The rest of the states lies in shells that aren't named, such as most elements' outer s, or in no orbital, as between the atoms. Most metals' empty p shells aren't projected on, so their neighbours' counts and shares take in part of that weight.", "The d shells of La and Y are wide enough to take in part of the neighbours' states, so their weight in the filled states and at the Fermi level can be too high.", "The f shell of La is empty in the free atom, so its count is mixed in from other states, and its weight in the filled states and at the Fermi level depends much on the projection.", "These states are calculated without spin–orbit coupling, which would split Sb 5p."], "caution": "The crystal's structure or ground state is in some doubt; see the notes after the results.", "values": {"filled_shells": {"La 5d": {"electrons_per_atom": 2.3, "centre_eV": -1.71, "lower_mark_eV": null, "upper_mark_eV": -0.2}, "La 4f": {"electrons_per_atom": 0.1, "centre_eV": -1.54, "lower_mark_eV": -3.9, "upper_mark_eV": -0.2}, "Y 4d": {"electrons_per_atom": 2.1, "centre_eV": -1.47, "lower_mark_eV": -5.1, "upper_mark_eV": -0.2}, "Sb 5s": {"electrons_per_atom": 1.5, "centre_eV": -9.46, "lower_mark_eV": -9.7, "upper_mark_eV": -9.0}, "Sb 5p": {"electrons_per_atom": 3.7, "centre_eV": -2.75, "lower_mark_eV": -3.7, "upper_mark_eV": -1.9}}, "states_at_the_fermi_level_per_eV_per_atom": 0.86, "mean_states_per_eV_per_atom_in_ranges_from_the_fermi_level": {"−1.5 to 0 eV": 0.63, "−0.3 to 0 eV": 0.77, "0 to 0.3 eV": 1.06, "0 to 1.5 eV": 1.16}, "shares_at_the_fermi_level_percent": {"La 5d": 64, "Y 4d": 19, "La 4f": 5, "Sb 5p": 3, "the rest": 8}, "states_at_the_fermi_level_per_eV_per_atom_of_its_element": {"La 5d": 1.09, "La 4f": 0.092, "Y 4d": 1.0, "Sb 5s": 0.011, "Sb 5p": 0.08}}, "structure": {"cell": {"a": 4.528, "b": 4.723, "c": 17.898}, "sites": [["La", "2a", 0, 0, 0], ["La", "4j", 0.5, 0, 0.1797], ["Y", "2c", 0.5, 0.5, 0], ["Sb", "4j", 0.5, 0, 0.367]], "relaxed_in": "r²SCAN+rVV10", "starting_structure": "a calculated one from the Alexandria database"}, "ground_state": {"method": "r²SCAN+rVV10", "program": "our DFT code", "energy_above_hull_meV_per_atom": 29, "magnetic_order": "ferromagnetic"}, "notes_on_the_results": {"notes": ["Part of La 5d lies far down, among the s bands, which pull its lower mark down to −5.3 eV, so that isn't given as a value.", "Within 1.5 eV of the Fermi level the density of states, per eV and atom and averaged over about 0.1 eV, is highest (2.78) at the upper end of that range. Within 1.5 eV of the Fermi level it is lowest (0.20) at −1.40 eV.", "The remaining notes are on the crystal's structure and ground state.", "DFT often gives a metal weak moments that the real one lacks, so this one's may not be real."]}, "run_times": {"this_property": ["Our DFT code, r²SCAN+rVV10 single point with density of states (6 atoms, 8×8×8 k-mesh, 15×15×15 k-mesh for the density of states, spin-polarised): 75 s on 16 vCPUs (AMD EPYC)."]}}